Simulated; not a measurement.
{"fragment": "Ir(hfac)(CO)2", "formula": "IrC7HO4F6", "covered_by": "Si*, 4 in the cell, or 2.2 a nm²", "abbreviations": {"hfac": "hexafluoroacetylacetonate, C5HO2F6"}, "face": "Ir(211)", "about": "Part of a network of reactions for the thermal atomic layer deposition of Ir on itself. The slab was cut from the crystal at rev-vdW-DF2's lattice (a = 3.859 Å), and is 8.5 Å thick, with its lowest 50% of atoms held. It has (111) terraces three atoms wide, between (100) steps. In rev-vdW-DF2's tests of this slab with Cl, CO and an adatom, a finer k-mesh than the energies' moved an energy of adsorption by up to 0.008 eV (0.4%), a wider cell (where the site was the same) by 0.009 eV (0.5%), and more held layers by 0.02 eV (1.2%), where the percentages are of those energies' mean size.", "method": "Plane-wave PAW DFT in our DFT code. rev-vdW-DF2 made the structures and vibrations, from starts that learned potentials proposed, and r²SCAN+rVV10, optB88-vdW and RPBE are single points on those structures. optB88-vdW is close kin to rev-vdW-DF2, so their agreement shows little. RPBE has no dispersion, so it binds large fragments too weakly, to the slab and to each other. A star marks what is adsorbed. Energies are electronic, with no zero-point energy unless they say so. PET-MAD ran with D3 dispersion. The slab is Ir120, with its lowest 60 atoms held, in a cell of 1.82 nm² by 27.5 Å, with a dipole correction. Its k-mesh is 2×2 shifted for structures and 2×2 shifted for energies, which are extrapolated from a Gaussian smearing of 0.2 eV. Each energy had a search for lower electronic states. rev-vdW-DF2's also tested for a magnet, and the other methods have spin only where it found one. In a bond or a structure the slab's atoms are marked (s) and the layer's (l), and z is from the slab's highest atom under the layer alone. Atoms count as bonded within 1.22 times the sum of their covalent radii plus 0.1 Å, and hollows of different stacking aren't told apart. Wavenumbers are with the slab held still, so by the reduced mass the stretch of a bond to one of its atoms is too low, by up to about half where that atom is much the lighter. The layer is held still too, so the stretch of a heavy atom's bond to one of its light atoms can be several times too low. The layer serves as the surface. Its atoms stay near their places in the lowest arrangement found in which all touch the slab, and none of the slab's moves by over about 1.8 Å. Each energy is taken against that layer alone. Whatever the equation names is added to the whole layer. Whether such a layer would form, or last at a process's temperature, isn't tested here.", "the_layer_alone_in_rev-vdW-DF2": {"copies_by_their_bonds": {"Si to 5 Ir": 4}}, "known_errors": ["Against 9 binding energies of H, O and small molecules on Ru, Rh and Ir, derived from measurements, the mean absolute error was 0.33 eV (29% of the mean size) in rev-vdW-DF2, 0.49 (43%) in r²SCAN+rVV10, 0.33 (29%) in optB88-vdW and 0.29 (25%) in RPBE. In rev-vdW-DF2, all of them were too strong. RPBE's error is mostly that of NH₃ and two alkanes, which it binds too weakly or not at all. In rev-vdW-DF2, 7 differences between them of over 0.2 eV (0.61 on average) were 25% off, and 100% had the right sign. So rev-vdW-DF2 missed our pass mark (0.2 eV and 25%, with differences under 50% off and 85% right in sign). Trends between faces are barely tested. No measured case had a halogen, a precursor or a large ligand, or was on Mo or a compound.", "In all 26 whole reactions that were checked against tabulated enthalpies (of metal halides, carbonyls and RuO₄), all four methods put the way from the gaseous precursor to the film too far uphill, by a mean 1.6 to 1.9 eV a molecule (47% to 57% of the mean size). Their spread doesn't show this error, and how it's shared among the steps is unknown.", "That check is of clean faces. Among spectators only two values were checked, water's binding among O on Ru and CO's barrier to burning among O on Rh (with 0.44 of a layer, against the measured 0.5), and the mean absolute error was 0.18 eV (20% of the mean size) in rev-vdW-DF2, 0.33 (37%) in r²SCAN+rVV10, 0.18 (21%) in optB88-vdW and 0.27 (30%) in RPBE. These are too few for a pass.", "A lower arrangement may exist. A fragment that is no step's reactant has seldom had such a start.", "Of 161 random states and tops on covered faces, a search twice as long from another seed found one lower by over 0.1 eV for 29 (18%), by 1.12 eV at most, and only a higher one for 25. It found one for 1 of the 2 that had none.", "In 14 random cases with no spin in the narrower cells, VASP's r²SCAN+rVV10 gave the saddles' heights over their two ends within 0.008 eV of this program's on average (1.0% of their mean size), and 0.04 eV at worst."], "search": "The learned potential PET-MAD relaxed 112 starts, and then 96 changes to the lowest. The starts brought the free molecule down onto the layer, and as that could bond its centre to the surface, 72 more were docked. Another learned potential relaxed the lowest again, with more starts. DFT relaxed 4 of the proposed structures.", "reaction": "Ir(hfac)(CO)2(g) → Ir(hfac)(CO)2*", "its_energy_eV": {"covered": {"rev-vdW-DF2": -3.42, "r²SCAN+rVV10": -4.17, "optB88-vdW": -3.41, "RPBE": -0.82, "range": "3.35 eV, 113% of their mean size (0.76 eV without RPBE)", "signs": "agree"}, "clean": {"rev-vdW-DF2": -4.2, "r²SCAN+rVV10": -5.01, "optB88-vdW": -4.12, "RPBE": -1.64}}, "rise_from_the_clean_face_eV": {"rev-vdW-DF2": 0.79, "r²SCAN+rVV10": 0.84, "optB88-vdW": 0.72, "RPBE": 0.83, "range": "0.12 eV, 15% of their mean size (0.12 eV without RPBE)", "signs": "agree"}, "in_rev-vdW-DF2": {"bonded": "Ir to 2 Ir and 1 Si; C to 1 Ir (×3); O to 1 Si; O to 1 Ir", "bonded_on_the_clean_face": "Ir to 5 Ir; C to 1 Ir (×4); O to 1 Ir", "bonds_to_the_slab_Å": {"Ir1–Si(l)": [2.38], "Ir1–Ir(s)": [2.8, 3.0], "C4–Ir(s)": [1.97], "O5–Si(l)": [1.92], "O6–Ir(s)": [2.11], "C7–Ir(s)": [2.17], "C8–Ir(s)": [2.2]}, "own_bonds_Å": {"Ir1–C2": 1.86, "C2–O3": 1.15, "Ir1–C4": 1.97, "C4–O5": 1.28, "O6–C7": 1.35, "C7–C8": 1.48, "C8–C10": 1.44, "Ir1–O11": 2.17, "C10–O11": 1.26, "C10–C12": 1.55, "C12–F13": 1.34, "C12–F14": 1.36, "C12–F15": 1.35, "C7–C16": 1.54, "C16–F17": 1.36, "C16–F18": 1.35, "C16–F19": 1.34}, "bader_charge_e": -1.38, "bader_charges_e": {"Ir1": 0.35, "C2": 1.0, "O3": -1.08, "C4": 0.54, "O5": -1.26, "O6": -0.97, "C7": 0.55, "C8": -0.1, "C10": 0.85, "O11": -1.09, "C12": 1.76, "F13": -0.63, "F14": -0.61, "F15": -0.64, "C16": 1.76, "F17": -0.61, "F18": -0.64, "F19": -0.64}, "work_function_eV": {"the_layer_alone": 5.41, "with_it": 5.56}, "wavenumbers_cm-1": "36 45 50 54 57 60 61 73 94 102 119 127 140 168 192 202 230 251 274 322 351 361 376 433 437 449 465 472 483 493 505 509 530 551 564 623 643 670 717 733 775 831 941 988 1055 1076 1077 1125 1126 1187 1222 1270 1273 1416 1516 2023 3070", "structure_Å": "Ir1 0.00 0.00 1.81; C2 -0.80 -0.44 3.44; O3 -1.35 -0.72 4.41; C4 0.07 -1.86 1.18; O5 -0.38 -2.93 1.72; O6 2.35 -0.04 2.08; C7 3.12 1.06 2.05; C8 2.58 2.43 2.22; H9 3.30 3.11 2.68; C10 1.22 2.75 2.57; O11 0.17 2.06 2.49; C12 0.97 4.09 3.30; F13 -0.15 4.69 2.87; F14 0.83 3.82 4.62; F15 2.00 4.97 3.18; C16 4.50 0.87 2.71; F17 4.36 0.93 4.06; F18 5.36 1.84 2.35; F19 5.05 -0.32 2.42; Ir(s) 0.50 1.15 -0.70; Ir(s) 0.96 -1.58 -0.55; Si(l) -1.99 0.50 0.61; Si(l) -0.81 -4.40 0.55; Ir(s) 2.92 0.22 0.06; Ir(s) 2.42 2.98 0.10"}, "notes": ["Ir(hfac)(CO)2* is bound differently on the clean face (Ir to 5 Ir; C to 1 Ir (×4); O to 1 Ir), so the two faces' values are of unlike states."], "doubts": ["Some of these results are doubtful; see the notes after them."], "notes_on_the_results": {"doubts": ["In rev-vdW-DF2 1 of 4 starts of Ir(hfac)(CO)2* on the clean face didn't stay as they were. The lowest of those became Ir(hfac)(CO)* + CO*, 0.40 eV below the given state, which may be short-lived."]}, "run_times": ["a search for a fragment's layers with the learned potential PET-MAD (163 atoms): 6,478 s on 16 vCPUs (Intel Xeon).", "anneals by molecular dynamics, and relaxations with a learned potential, and not DFT (124 atoms): 104 s on one shared H100.", "relaxations with a learned potential, and not DFT, 2 runs (124 to 143 atoms): 1 to 59 s each on one shared H100.", "rev-vdW-DF2 relaxation of a slab in our DFT code, 8 runs (124 to 143 atoms): 180 to 730 s each on 16 vCPUs (AMD EPYC, Intel Xeon).", "rev-vdW-DF2 single point on a slab in our DFT code, with a search for lower electronic states, 5 runs (124 to 143 atoms): 116 to 1,163 s each on 16 vCPUs (AMD EPYC, Intel Xeon).", "a search for a fragment's poses with the learned potential PET-MAD (143 atoms): 3,076 s on 16 vCPUs (Intel Xeon).", "r²SCAN+rVV10 single point on a slab in our DFT code, with a search for lower electronic states, 2 runs (124 to 143 atoms): 330 to 532 s each on 16 vCPUs (AMD EPYC, Intel Xeon).", "optB88-vdW single point on a slab in our DFT code, with a search for lower electronic states, 2 runs (124 to 143 atoms): 128 to 181 s each on 16 vCPUs (Intel Xeon).", "RPBE single point on a slab in our DFT code, with a search for lower electronic states, 2 runs (124 to 143 atoms): 52 to 157 s each on 16 vCPUs (AMD EPYC, Intel Xeon).", "rev-vdW-DF2 force constants of an adsorbate by finite differences in our DFT code, 4 runs (143 atoms): 1,441 to 2,619 s each on 16 vCPUs (AMD EPYC, Intel Xeon)."]}